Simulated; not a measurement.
{"formula": "Cr4Mn3", "space_group": "I4/mmm", "property": "magnetic moments under pressure", "method": {"name": "r²SCAN, from cells of slightly less and more volume with the shape and atoms relaxed, at 0 K", "program": "dft", "known_error": "In our tests of r²SCAN on three strongly magnetic metals, the net moment's fall with pressure was within 12% of the measured one in two of them, but three times too small in YFe₂, and in 29 crystals whose d ln m/d ln V was 1 or more, another meta-GGA found no magnetic order in half, and typically differed by a factor of two in the rest."}, "notes": ["r²SCAN can give V, Cr or Mn moments that are too large, or that the real metal lacks, and may then make it far too soft. In one test, on ten metals in which a third or more of the atoms were of those elements and had at least 1 μB, three bulk moduli were 24 to 43% below the measured ones, and the rest within 18%.", "The remaining notes are on the crystal's structure and ground state.", "r²SCAN puts the magnetic metals Cr, Fe and Co too low in energy beside many of their compounds, so one that has been made can seem unstable, most of all where that element is among its competing phases.", "r²SCAN can give a metal moments that are too large, or that the real one lacks, and can choose the wrong order.", "r²SCAN's large moments on Cr or Mn made several metals' volumes over 5% too large in our tests."], "values": {"log_moment_slope_with_log_volume": 0.89, "hydrostatic_bulk_modulus_GPa": 90.9}, "structure": {"cell": {"a": 2.978, "c": 22.146}, "sites": [["Cr", "4e", 0, 0, 0.1391], ["Cr", "4e", 0, 0, 0.43], ["Mn", "2a", 0, 0, 0], ["Mn", "4e", 0, 0, 0.2888]], "relaxed_in": "r²SCAN", "starting_structure": "a calculated one from the Alexandria database"}, "ground_state": {"method": "r²SCAN", "program": "dft", "energy_above_hull_meV_per_atom": 25, "magnetic_order": "antiferromagnetic"}, "notes_on_the_results": {"notes": ["With 2% less and more volume (steps of 0.02 in ln V), and the shape and atoms relaxed, in the same magnetic order, the pressure changes by +1.87 and −1.76 GPa, which is a bulk modulus of 90.9 GPa. Each 1% of volume changes a by 0.30% and c by 0.39%.", "The integral of the spin density's size, which is 3.45 μB per atom, changes by −1.83% when squeezed and by +1.72% when stretched, so d ln m/d ln V is 0.89."]}, "run_times": {"this_property": ["r²SCAN relaxation in a fixed cell, 5 runs (14 atoms, 576 k-points, spin-polarised): from 22 s (1 step) to 48 s (4 steps) on 16 vCPUs, summing to 2.8 min."]}}